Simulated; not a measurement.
{"formula": "ScInO3", "space_group": "R-3", "property": "point defect", "of": {"defect": "In vacancy"}, "method": {"name": "HSE06 supercell at one k-point, with the atoms held where r²SCAN left them after a search in PBEsol, and corrected for its size", "program": "VASP 6.6.1, with our DFT code for the band gap and the permittivities, and pydefect 0.10.1 for the correction", "known_error": "This sort of defect wasn't checked systematically, but donors' levels deeper than 0.1 eV were 0.3 eV from measured ones on average, and anion vacancies' 0.5 eV; it binds localised holes less deeply than our study in r²SCAN, by up to 2 eV in the widest gaps."}, "notes": ["Charges from +3 to −3 were calculated, in a supercell of 60 atoms whose images lie 9.6 Å apart. There, at one mean-value k-point, away from Γ, VASP relaxed 56 defect structures with PBEsol, and then, with r²SCAN, the best at each charge that the defect held. A relaxation stops, often at its first step in the second functional, once it is predicted to gain under 4 meV more in the first or 8 meV in the second, and that gain is counted. One that runs out of steps may have up to 50 meV left. The size correction (after Kumagai and Oba) uses a static permittivity of 14.4 to 16.0 by axis.", "At a charge of −1 or above, the vacancy's holes can bond the anions around it in many ways. So further starting structures brought those anions together, or moved one towards the empty site. The most promising new structures, if any, were also relaxed in r²SCAN, and count where it finds them clearly lower. A still lower one isn't ruled out.", "Only the nearest neighbours are listed, so longer bonds may be left out.", "The remaining notes are on the crystal's structure and ground state.", "The gap in r²SCAN is typically 20 to 30% too narrow, by our tests."], "caution": "Some of these results are doubtful; see the notes after them.", "values": {"host_band_gap_eV": 4.88, "stable_charges": [2, 1, -1, -3], "further_charges_may_be_stable": true, "transition_levels": [{"charges": "+2/+1", "above_valence_band_eV": 1.23, "below_conduction_band_eV": 3.65}, {"charges": "+1/-1", "above_valence_band_eV": 1.61, "below_conduction_band_eV": 3.26}, {"charges": "-1/-3", "above_valence_band_eV": 1.68, "below_conduction_band_eV": 3.2}]}, "structure": {"cell": {"a": 5.418, "c": 14.408}, "sites": [["Sc", "6c", 0, 0, 0.1455], ["In", "6c", 0, 0, 0.3579], ["O", "18f", 0.0082, 0.3029, 0.7519]], "relaxed_in": "r²SCAN", "starting_structure": "a calculated one from the Open Quantum Materials Database"}, "ground_state": {"method": "r²SCAN", "program": "our DFT code", "energy_above_hull_meV_per_atom": 37, "magnetic_order": "none"}, "notes_on_the_results": {"notes": ["VASP then ran HSE06 on seven of the defect's structures and on the perfect cell, with the atoms held. Those are the states that were stable in r²SCAN or might become so. The valence-band top is the perfect cell's highest level, moved by r²SCAN's step from its k-point to the true top, and the gap of 4.9 eV is HSE06's by our DFT code.", "A hybrid can put a charge's structures and spins in another order than r²SCAN does, and tends to favour bonds between anions. So any other one that r²SCAN had relaxed was to be repeated too, if by r²SCAN's differences of energy it would come within 0.2 eV of being stable in HSE06, within 0.5 eV at a charge that HSE06 hadn't yet run, or within 0.8 eV where it has more such bonds than r²SCAN's choice. That added two runs, at a charge of +3 and +1. For the charge of +1, a state with one more such bond and no unpaired electron lies 0.21 eV below the first one that HSE06 ran, and takes its place. r²SCAN had put it about as low as its own choice. One further state at a charge of +3 was left out, since r²SCAN holds its carriers only loosely. It may be stable all the same.", "As the Fermi level rises through the gap, the defect's charge goes from +2 to +1, then −1, then −3. (+2/+1) lies 1.23 eV above the valence-band top and 3.65 eV below the conduction-band bottom. (+1/−1) lies 1.61 eV above the valence-band top and 3.26 eV below the conduction-band bottom. It takes more than one electron at once (negative U), and there the charge 0 lies 0.13 eV higher. (−1/−3) lies 1.68 eV above the valence-band top and 3.20 eV below the conduction-band bottom. It takes more than one electron at once, but there the charge −2 lies 0.02 eV higher, so near that a negative U isn't shown.", "Counting from the valence-band top, the study from r²SCAN's energies, in the same gap, has (+2/+1) at 1.21 eV; (+1/−2) unsettled at 1.44 eV; (−2/−3) at 1.90 eV. That study's energy at a charge of −2 isn't plain r²SCAN's, whose self-interaction tends to spread a carrier. The trapped hole's energy is taken from its orbital, as calculated in the same structure without that carrier.", "At a charge of −3, its 6 nearest O (at first 2.13 to 2.26 Å away) move about 0.2 Å outwards. At a charge of −1, one O atom nearby moves 1.1 Å, and then has 1 O at 1.48 Å, while one other O atom moves 0.6 Å. At a charge of +1, one O atom nearby moves 2.1 Å, into the empty site, and then has 2 O at 1.47 Å. At a charge of +2, with one unpaired electron and 77% of the atoms' spin on two O, one O atom nearby moves 2.1 Å, into the empty site, and then has 2 O at 1.36 to 1.39 Å.", "At a charge of 0, HSE06 leaves a force of 1.9 eV/Å, net of any in the perfect cell, on an atom of a localised state that misses being stable by 0.13 eV, so that state might gain up to some tenths of an eV by relaxing. With self-interaction taken out, the study in r²SCAN traps a hole 1.90 eV from the valence-band top, at a charge of −2. Methods can differ by half an eV or more on such a carrier, even on one structure.", "The study in r²SCAN has these doubts, which the hybrid hasn't tested. With the Fermi level at the valence-band top, Sc on In's site and a distant vacancy of Sc together cost 0.9 eV less, so there this vacancy may turn into such a pair.", "HSE06 often makes so wide a gap too narrow, by a few tenths of an eV or, in the widest, by over 2 eV, so levels may lie further from one edge or both than is given, and one just inside the true gap may be missed."]}, "run_times": {"this_property": ["Our DFT code, r²SCAN single point (10 atoms, 98 k-points): 6 s on 4 vCPUs (Intel Xeon 6975P-C).", "Our DFT code, HSE06 single point with band energies (10 atoms, 50 k-points, bands at 2 k-points): 25 s on 16 vCPUs (AMD EPYC).", "Our DFT code, r²SCAN single point with band energies (10 atoms, 196 k-points, bands at 4 k-points): 4 s on 4 vCPUs (AMD EPYC 9R45).", "Our DFT code, r²SCAN DFPT Γ-point phonons, permittivity and Born charges with their ground state (10 atoms, 98 k-points, further k-points of its own for the field's response): 34 s on 4 vCPUs (Intel Xeon Platinum 8488C).", "pydefect, finite-size charge corrections, 78 runs: 2 to 4 s each on 4 vCPUs, summing to 3.1 min.", "Its runs, timed or not, include those on the perfect crystal, and the semilocal search for the defect's structures."]}}